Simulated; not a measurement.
{"formula": "Zn2Ti3O8", "space_group": "R-3m", "property": "refractive index and optical absorption", "method": {"name": "r²SCAN by independent particles, moved to HSE06's gap, without excitons, local fields, phonons or spin–orbit coupling", "program": "dft", "known_error": "In our tests on 54 crystals with direct gaps over 1.2 eV, it missed the refractive index measured below the gap by 3% on average, while Abbe numbers were about a quarter too high, and absorption near the edge was often only half the measured."}, "notes": ["The onsets share the error of HSE06's gap. In our tests on 25 oxides of early transition metals to which it gave 2 to 4 eV, HSE06 missed the measured gap, mostly an edge of absorption, by 0.4 eV on average, and was usually too wide.", "The remaining notes are on the crystal's structure and ground state.", "The gap in r²SCAN is typically 20 to 30% too narrow, by our tests."], "structure": {"cell": {"a": 5.96, "c": 14.121}, "sites": [["Zn", "6c", 0, 0, 0.3852], ["Ti", "9d", 0.5, 0, 0.5], ["O", "6c", 0, 0, 0.2435], ["O", "18h", 0.1554, 0.8446, 0.0969]], "relaxed_in": "r²SCAN", "starting_structure": "a calculated one from the Materials Project"}, "values": {"refractive_index_at_long_wavelengths": 2.22, "electronic_permittivity": 4.92, "refractive_index_at_589_nm": 2.3, "refractive_index_at_589_nm_by_polarisation": {"across c": 2.39, "along c": 2.12}, "birefringence_at_long_wavelengths": 0.238, "birefringence_at_589_nm": 0.268, "abbe_number": 19, "onset_of_direct_absorption_at_1_per_μm_eV": 3.82, "onset_above_band_gap_eV": 0.22, "onset_of_direct_absorption_at_10_per_μm_eV": 4.28, "direct_absorption_at_589_nm_per_μm": 0, "efficiency_of_an_ideal_solar_cell_0.5_μm_thick_by_direct_absorption_percent": 0.2}, "ground_state": {"method": "r²SCAN", "program": "dft", "energy_above_hull_meV_per_atom": 92, "magnetic_order": "none"}, "notes_on_the_results": {"notes": ["Every transition is moved up by 1.21 eV, which makes the least direct gap 3.80 eV, as in HSE06. The band gap in HSE06 is 3.60 eV, and without phonons nothing is absorbed between the two.", "The transition across r²SCAN's least direct gap, at Γ, is weak: its Kane energy 2|p|²/m is 0.66 eV, as a mean over polarisations (0.48 across c and 1.0 along c). That is summed over the 3 transitions within about 0.03 eV of the lowest. The first transition at that point whose mean Kane energy is 1 eV or more lies 0.16 eV higher.", "Some polarisation reaches 1 per μm at 3.80 eV, and at 3.90 eV all of them do, a spread of 0.11 eV. By axis, it is first reached at 3.90 eV across c and 3.80 eV along c.", "Up to 11 eV, the mean ε₂, smoothed by 0.1 eV, has peaks of 9.5 at 5.3 eV and 6.2 at 8.8 eV.", "The remaining notes are on the crystal's structure and ground state.", "The crystal lies 92 meV per atom above another structure of this formula, one from the Materials Project in space group P4_332."]}, "run_times": {"this_property": ["HSE06 single point with band energies (13 atoms, 4×4×4 k-mesh, bands at 2 k-points): 19 s on 16 vCPUs (AMD EPYC).", "r²SCAN single point with independent-particle optics (13 atoms, 5×5×5 k-mesh, 104 bands, k·p interpolation between the k-points): 41 s on 4 vCPUs (AMD EPYC).", "r²SCAN single point with independent-particle optics (13 atoms, 5×5×5 k-mesh, 1 k-point for the optics, 35 empty bands): 11 s on 4 vCPUs (AMD EPYC).", "Together these used 8.5 vCPU-minutes."]}}